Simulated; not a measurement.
{"material": "amorphous Si₇₁H₂₀O₉ at 2.176 g/cm³", "family": "covalent amorphous films", "design": {"base": "Si", "second": "O", "second_percent": 9, "third": "H", "third_percent": 20, "fourth": null, "fourth_percent": 0, "packing": 96}, "nominal_atomic_percent": {"H": 20.0, "O": 9.0, "Si": 71.0}, "method": "One cell of this glass, which learned potentials quenched from the melt and DFT then relaxed. One cell's values scatter about the glass's. Springs hindered gas molecules from forming while it was hot, and O from bonding to C or H. The density is an input. So fast a quench leaves far more dangling bonds than a real film has, and the composition may really crystallise or unmix. VASP then calculated the cells in r²SCAN+rVV10 at one k-point, without spin. A cell counts as relaxed if no force is over 0.15 eV/Å. A learned potential proposes how the ions follow a strain or a field, and directions in which it slides are pinned. That can leave one cell's modulus a fifth too high. The moduli are Voigt's averages, an upper bound. Neighbours are counted within 0.4 Å of the sum of their covalent radii but not across four-membered rings, and their means are over the atoms other than hydrogen. The mean bond length averages each kind of bond's median, and leaves out bonds to hydrogen. The formation energy is from the elements' crystals and molecules, whose runs had their own cutoff and k-meshes, with no correction. The electrons' responses are plain r²SCAN's. The spectrum is of independent electrons on a finer mesh, with the empty bands raised by HSE06's shift. The index is at 633 nm, from ε∞ in a finite field, with that spectrum's dispersion. A defect's absorption can pull a cell's index below √ε∞.", "check_against_measurements": {"summary": "Against measurements on deposited films, at their measured densities, this method's mean error, and its root-mean-square error in a change, were: Young's modulus 15% high and 31% (9 cases, and 4 with no value); index 31% high and 76% (10 cases, and 7 with no value); dielectric constant κ 4% low and 23% (13 cases, and 1 with no value). Over amorphous materials of all sorts, they were 1% high and 2% for 50 bond lengths, and 1% high and 13% for 53 coordination numbers. The index did no better than predicting no change. No formation energy or thermal conductivity was compared.", "properties": {"Young's modulus": {"bar": "missed, with an error in a change of 31%, against a bar of 22% and 143% for predicting no change", "least_change_taken_as_resolved": "37%"}, "dielectric constant κ": {"bar": "missed, with an error in a change of 23%, against a bar of 15% and 40% for predicting no change", "least_change_taken_as_resolved": "27%"}, "mean bond length": {"bar": "missed, with an error in a change of 2.7% among films, against a bar of 2% and 22% for predicting no change", "least_change_taken_as_resolved": "4%"}, "mean coordination number": {"bar": "missed, with an error in a change of 13% (15% among films), against a bar of 10% and 69% for predicting no change", "least_change_taken_as_resolved": "17%"}}, "failed": {"refractive index": "an error in a change of 76%, against a bar of 3.5% and 18% for predicting no change"}}, "atoms_in_the_cell": {"H": 24, "O": 11, "Si": 85}, "density_g_per_cm3": 2.176, "youngs_modulus_gpa": 88.624, "mean_coordination": 3.76, "mean_bond_length_angstrom": 2.243, "formation_energy_ev_per_atom": -0.185, "pressure_gpa": 2.513, "bulk_modulus_gpa": 60.258, "shear_modulus_gpa": 35.312, "failures": [], "structure_from_the_learned_potential": {"cubic_cell_side_angstrom": 12.545, "positions_angstrom": {"H": [[0.333, 11.031, 4.794], [0.134, 0.373, 2.918], [11.081, 4.324, 2.345], [12.361, 3.327, 1.295], [7.746, 7.009, 6.785], [7.451, 2.249, 9.748], [2.359, 1.019, 2.447], [3.175, 2.349, 4.615], [8.885, 7.552, 5.098], [12.265, 7.705, 2.038], [9.363, 5.543, 10.298], [0.063, 3.518, 11.454], [7.999, 6.474, 11.735], [3.392, 4.08, 5.45], [11.138, 7.231, 10.117], [5.49, 1.758, 0.768], [0.515, 2.795, 8.489], [10.668, 1.858, 9.557], [10.551, 4.696, 12.294], [1.836, 5.322, 6.788], [1.048, 5.769, 10.255], [8.195, 1.542, 11.833], [10.577, 9.73, 5.246], [9.858, 1.328, 0.815]], "O": [[11.746, 3.712, 6.491], [12.447, 7.538, 6.016], [11.733, 5.827, 7.961], [0.739, 7.712, 8.502], [1.412, 2.377, 5.82], [10.754, 8.25, 7.911], [10.149, 6.173, 3.577], [9.942, 5.669, 6.111], [12.163, 2.804, 4.028], [9.74, 3.728, 4.425], [9.703, 4.169, 8.199]], "Si": [[0.793, 11.771, 6.263], [6.729, 12.46, 9.569], [10.787, 4.794, 7.177], [5.016, 6.312, 7.981], [6.223, 2.157, 6.691], [4.79, 8.117, 2.531], [4.524, 0.447, 6.363], [3.819, 10.224, 3.288], [5.735, 8.127, 0.383], [6.927, 12.301, 2.94], [9.686, 9.495, 7.995], [7.583, 9.401, 0.65], [6.723, 11.551, 0.751], [1.779, 8.933, 8.818], [1.153, 0.088, 10.324], [12.339, 2.484, 5.615], [9.584, 1.595, 2.25], [9.202, 12.22, 3.477], [6.379, 3.042, 4.549], [0.273, 10.543, 9.81], [5.989, 10.257, 9.231], [7.872, 0.115, 11.565], [2.794, 2.927, 0.374], [3.298, 11.892, 10.062], [9.456, 6.516, 2.103], [9.307, 5.294, 4.673], [1.788, 9.179, 0.337], [2.958, 8.944, 5.237], [3.431, 10.354, 11.772], [7.994, 0.833, 7.663], [8.812, 9.058, 11.274], [2.656, 5.352, 5.545], [4.069, 3.905, 2.061], [4.231, 7.093, 5.893], [4.811, 1.036, 10.366], [8.924, 8.785, 2.404], [6.222, 3.396, 1.165], [7.354, 2.02, 2.676], [4.331, 2.221, 3.717], [4.419, 11.5, 0.967], [2.342, 10.197, 7.009], [12.321, 9.543, 11.861], [2.373, 6.068, 10.862], [12.04, 7.363, 7.562], [9.254, 10.116, 5.856], [12.5, 9.854, 3.662], [6.759, 6.166, 12.518], [3.553, 4.128, 11.125], [5.824, 4.275, 11.593], [5.226, 3.855, 8.059], [9.64, 11.237, 11.275], [10.258, 0.903, 8.485], [0.472, 2.746, 0.111], [4.825, 12.316, 4.049], [11.228, 11.284, 0.384], [7.529, 5.245, 1.942], [4.929, 8.916, 10.886], [1.287, 0.087, 2.006], [10.814, 7.809, 11.435], [8.005, 8.628, 4.574], [0.203, 6.331, 1.636], [10.85, 6.013, 0.363], [9.237, 12.404, 5.78], [1.553, 1.757, 8.735], [0.842, 8.009, 4.748], [4.178, 11.232, 7.957], [4.266, 1.108, 0.11], [8.612, 5.027, 9.131], [3.607, 2.736, 9.306], [10.649, 11.253, 9.192], [3.62, 7.533, 9.569], [10.54, 10.505, 2.533], [7.328, 6.791, 8.194], [2.175, 1.068, 6.538], [1.734, 10.391, 2.313], [6.9, 3.629, 9.686], [7.824, 8.835, 9.157], [10.785, 3.227, 3.262], [2.119, 6.891, 0.454], [1.467, 6.053, 3.642], [5.999, 7.39, 4.399], [3.384, 6.239, 2.296], [11.382, 0.55, 6.484], [0.28, 0.459, 12.496], [7.021, 5.299, 4.206]]}}, "structure_relaxed_by_dft": {"cubic_cell_side_angstrom": 12.545, "positions_angstrom": {"H": [[0.352, 11.045, 4.795], [0.121, 0.368, 2.906], [11.132, 4.342, 2.34], [12.355, 3.329, 1.271], [7.705, 7.004, 6.757], [7.418, 2.268, 9.738], [2.395, 0.969, 2.518], [3.204, 2.316, 4.646], [8.924, 7.596, 5.126], [12.212, 7.723, 1.997], [9.379, 5.569, 10.259], [0.086, 3.492, 11.416], [7.967, 6.49, 11.783], [3.46, 4.109, 5.332], [11.17, 7.256, 10.123], [5.48, 1.747, 0.766], [0.479, 2.778, 8.495], [10.742, 1.831, 9.563], [10.542, 4.656, 12.269], [1.918, 5.223, 6.812], [1.045, 5.78, 10.276], [8.226, 1.566, 11.815], [10.579, 9.747, 5.241], [9.913, 1.327, 0.804]], "O": [[11.742, 3.701, 6.491], [12.4, 7.465, 6.024], [11.689, 5.8, 7.998], [0.775, 7.657, 8.478], [1.447, 2.39, 5.835], [10.783, 8.258, 7.947], [10.144, 6.176, 3.58], [9.927, 5.648, 6.117], [12.192, 2.821, 4.027], [9.752, 3.726, 4.401], [9.661, 4.135, 8.184]], "Si": [[0.785, 11.764, 6.276], [6.737, 12.488, 9.55], [10.767, 4.767, 7.182], [4.991, 6.322, 7.995], [6.23, 2.187, 6.679], [4.78, 8.148, 2.564], [4.574, 0.444, 6.371], [3.771, 10.195, 3.39], [5.697, 8.18, 0.397], [6.925, 12.3, 2.927], [9.693, 9.484, 8.003], [7.576, 9.425, 0.65], [6.701, 11.574, 0.727], [1.76, 8.913, 8.849], [1.142, 0.055, 10.32], [12.369, 2.491, 5.61], [9.603, 1.599, 2.23], [9.189, 12.238, 3.49], [6.396, 3.04, 4.521], [0.242, 10.499, 9.853], [6.007, 10.279, 9.227], [7.874, 0.14, 11.559], [2.8, 2.911, 0.368], [3.289, 11.884, 10.005], [9.461, 6.515, 2.095], [9.3, 5.284, 4.669], [1.799, 9.183, 0.322], [2.887, 8.932, 5.268], [3.416, 10.401, 11.752], [8.017, 0.879, 7.671], [8.808, 9.062, 11.281], [2.666, 5.34, 5.523], [4.101, 3.901, 2.053], [4.208, 7.116, 5.914], [4.789, 1.03, 10.31], [8.926, 8.78, 2.4], [6.3, 3.428, 1.167], [7.365, 2.008, 2.642], [4.334, 2.206, 3.711], [4.387, 11.534, 0.973], [2.33, 10.18, 7.058], [12.291, 9.528, 11.912], [2.379, 6.07, 10.871], [12.034, 7.323, 7.587], [9.254, 10.126, 5.863], [12.486, 9.833, 3.659], [6.7, 6.212, 12.543], [3.539, 4.114, 11.119], [5.805, 4.294, 11.61], [5.204, 3.871, 8.041], [9.64, 11.246, 11.265], [10.288, 0.917, 8.472], [0.48, 2.74, 0.094], [4.831, 12.296, 4.034], [11.219, 11.307, 0.394], [7.504, 5.297, 1.965], [4.929, 8.969, 10.894], [1.31, 0.065, 2.038], [10.795, 7.793, 11.446], [8.013, 8.642, 4.578], [0.193, 6.358, 1.594], [10.836, 5.97, 0.351], [9.224, 12.418, 5.796], [1.507, 1.728, 8.734], [0.792, 7.98, 4.777], [4.2, 11.221, 7.928], [4.295, 1.118, 0.053], [8.6, 5.023, 9.121], [3.58, 2.729, 9.271], [10.652, 11.25, 9.179], [3.633, 7.55, 9.597], [10.527, 10.525, 2.535], [7.314, 6.786, 8.178], [2.211, 1.063, 6.524], [1.751, 10.368, 2.326], [6.866, 3.652, 9.685], [7.818, 8.823, 9.161], [10.812, 3.231, 3.245], [2.15, 6.892, 0.467], [1.445, 6.06, 3.628], [6.005, 7.41, 4.431], [3.393, 6.244, 2.332], [11.38, 0.554, 6.461], [0.334, 0.437, 12.515], [6.997, 5.313, 4.229]]}}, "run_times": ["melt and quenches on learned NEPs in LAMMPS, and an anneal on PET-MAD-S 1.6, 6 runs (114 to 120 atoms): 4,123 to 5,601 s each on 4 vCPUs (AMD EPYC).", "r²SCAN+rVV10 relaxation in VASP, 6 runs (114 to 120 atoms): 715 to 2,314 s each on 16 vCPUs (AMD EPYC).", "r²SCAN response to a field in VASP, 4 runs (114 to 120 atoms): 1,609 to 2,254 s each on 16 vCPUs (AMD EPYC).", "r²SCAN+rVV10 force constants in VASP, 4 runs (114 to 120 atoms): 877 to 1,427 s each on 16 vCPUs (AMD EPYC, Intel Xeon).", "r²SCAN+rVV10 elastic constants in VASP, 6 runs (114 to 120 atoms): 1,244 to 2,310 s each on 16 vCPUs (AMD EPYC).", "HSE06 levels in VASP, 4 runs (114 to 120 atoms): 103 to 400 s each on 16 vCPUs (AMD EPYC, Intel Xeon).", "r²SCAN optical spectrum in VASP, 4 runs (114 to 120 atoms): 658 to 1,152 s each on 16 vCPUs (AMD EPYC)."]}